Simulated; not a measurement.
{"formula": "Ag5Pb2O6", "space_group": "P-31m", "property": "surface energy and work function", "of": {"face": "(1 0 -1 0)", "terminations": ["Ag3O2, with Pb at 1.72 Å beneath it as cut", "Pb, with 2 O at 0.23 Å beneath it as cut"]}, "method": {"name": "r²SCAN on a slab", "program": "dft", "known_error": "In our r²SCAN tests, work functions were 0.2 eV too low on average and up to 0.7 (37 faces of 16 crystals), and five elements' mean surface energies within 21% of measurement; compounds' are untested."}, "notes": ["The surface stress is rough: in our test on one face of a metal, it went from 0.8 to 1.9 N/m with the mesh and the thickness.", "The cut breaks 5.2 Ag–Ag (2.97 Å), 5.2 Ag–O (2.31 Å) and 5.2 Pb–O (2.24 Å) bonds per nm², for the two new faces together.", "The slab's two sides differ, so its energy and stress are their means, and any pair of numbers is in the order of the terminations.", "The slab is bare and stoichiometric. A learned potential (PET-OMat) chose its cut and starting positions, from which r²SCAN relaxed it, with its middle held. A reconstruction may have been missed, and no other thickness was tried.", "The values leave out spin–orbit coupling."], "structure": {"cell": {"a": 5.947, "c": 6.469}, "sites": [["Ag", "2e", 0, 0, 0.2253], ["Ag", "3f", 0.5, 0, 0], ["Pb", "2d", "1/3", "2/3", 0.5], ["O", "6k", 0.3783, 0, 0.3086]], "relaxed_in": "r²SCAN", "starting_structure": "a measured one from the Crystallography Open Database", "slab": {"atoms": 26, "thickness_A": 10.3, "surface_cell": {"a": 5.95, "b": 6.47, "gamma": 90.0}}}, "values": {"mean_surface_energy_J_per_m2": 0.53, "work_function_eV": [5.41, 5.2], "mean_tensile_surface_stress_averaged_over_directions_N_per_m": 0.7, "outer_atoms_move_out_from_slab_middle_A": [{"O": 0.01, "Ag": {"least": -0.37, "greatest": -0.04}}, {"Pb": 0.12}]}, "ground_state": {"method": "r²SCAN", "program": "dft", "energy_above_hull_meV_per_atom": 0, "magnetic_order": "none"}, "run_times": {"this_property": ["The learned potential PET-OMat, first guess at the structure, which DFT may not use (13 atoms): 7 s on 4 vCPUs (Intel Xeon).", "The learned potential PET-OMat, screening and relaxations of candidate slabs, 3 runs (at most 112 atoms): from 66 s (1 face) to 5.0 min (12 faces) on 16 vCPUs, summing to 8.4 min.", "r²SCAN relaxation in a fixed cell, 3 runs (cell with vacuum): from 37 s (26 atoms, 42 k-points, 5 steps) to 1.9 min (52 atoms, 24 k-points, 6 steps) on 16 vCPUs (AMD EPYC), summing to 3.8 min.", "r²SCAN single point, 6 runs: from 36 s (13 atoms, 1,188 k-points) to 2.3 min (52 atoms, 54 k-points, cell with vacuum) on 16 vCPUs (AMD EPYC), summing to 7.1 min.", "Together these used 5.2 vCPU-hours.", "These runs were for 3 cuts of its faces together."]}}